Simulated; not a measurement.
{"series": "Loss of I from CIₙH₄₋ₙ as a radical, in the gas", "what_changes": "the number of I ligands, n", "about": "These values are gathered from the members' own records, and the series may have further members that aren't given here. A pair of members is compared in the methods that have both. The methods disagree on it if two put it in opposite orders, each by more than any stated margin, and it's otherwise too close to tell if one is within that margin. Signs are counted likewise. A percentage is null where the mean size is within the margin. Agreement between methods doesn't show that they're right.", "quantities": [{"quantity": "the reaction's enthalpy at 298 K, in kJ/mol", "methods_and_checks": ["Single points, in Gaussian bases, on PBE0-D3(BJ) structures, with shared vibrational and spin–orbit terms. CCSD(T) is in a triple-zeta basis, with MP2's correction to quadruple zeta. A member may never have been made. The check that follows covers only the members that are marked as within it. On 36 measured main-group bond enthalpies (nearly all to H, halogens or alkyls, and none of them to Ga or In), ωB97M-V is off by a mean of 10 kJ/mol (3.1%), and passes the marks that were set beforehand."], "members": [{"member": "CH3I", "note": "It's within the check.", "ωB97M-V": 225.7, "PBE0-D3(BJ)": 231.3, "r²SCAN-D4": 215.7, "ωB97M(2)": 235.6, "CCSD(T)": 231.2}, {"member": "CH2I2", "note": "It's within the check.", "ωB97M-V": 202.4, "PBE0-D3(BJ)": 206.2, "r²SCAN-D4": 191.7, "ωB97M(2)": 214.5, "CCSD(T)": 211.3}, {"member": "CHI3", "note": "It's within the check.", "ωB97M-V": 177.5, "PBE0-D3(BJ)": 178.0, "r²SCAN-D4": 164.0, "ωB97M(2)": 191.3, "CCSD(T)": 188.8}, {"member": "CI4", "note": "It's within the check.", "ωB97M-V": 146.5, "PBE0-D3(BJ)": 142.8, "r²SCAN-D4": 128.2, "ωB97M(2)": 162.1, "CCSD(T)": 158.9}], "agreement": {"margin": 4.0, "all methods": {"on_each_member's_sign": {"agree": 4, "disagree": 0}, "on_each_pair's_order": {"agree": 6, "disagree": 0}}, "PBE0-D3(BJ) against ωB97M-V": {"on_each_member's_sign": {"agree": 4, "disagree": 0}, "on_each_pair's_order": {"agree": 6, "disagree": 0}, "mean_difference": 1.55, "mean_absolute_difference_as_percent_of_the_mean_size": 1.8, "mean_absolute_difference_in_changes_between_members_as_percent_of_their_mean_size": 11.9}, "r²SCAN-D4 against ωB97M-V": {"on_each_member's_sign": {"agree": 4, "disagree": 0}, "on_each_pair's_order": {"agree": 6, "disagree": 0}, "mean_difference": -13.1, "mean_absolute_difference_as_percent_of_the_mean_size": 7.0, "mean_absolute_difference_in_changes_between_members_as_percent_of_their_mean_size": 10.6}, "ωB97M(2) against ωB97M-V": {"on_each_member's_sign": {"agree": 4, "disagree": 0}, "on_each_pair's_order": {"agree": 6, "disagree": 0}, "mean_difference": 12.9, "mean_absolute_difference_as_percent_of_the_mean_size": 6.8, "mean_absolute_difference_in_changes_between_members_as_percent_of_their_mean_size": 7.2}, "CCSD(T) against ωB97M-V": {"on_each_member's_sign": {"agree": 4, "disagree": 0}, "on_each_pair's_order": {"agree": 6, "disagree": 0}, "mean_difference": 9.53, "mean_absolute_difference_as_percent_of_the_mean_size": 5.1, "mean_absolute_difference_in_changes_between_members_as_percent_of_their_mean_size": 8.8}}}, {"quantity": "the length of the bond that breaks, in Å", "methods_and_checks": ["Relaxed in PBE0-D3(BJ), in the DFT code. On 33 measured gas-phase bond lengths, PBE0-D3(BJ) is off by a mean of 0.009 Å (0.5%), and passes the marks that were set beforehand."], "members": [{"member": "CH3I", "PBE0-D3(BJ)": 2.129}, {"member": "CH2I2", "PBE0-D3(BJ)": 2.122}, {"member": "CHI3", "PBE0-D3(BJ)": 2.129}, {"member": "CI4", "PBE0-D3(BJ)": 2.149}]}]}